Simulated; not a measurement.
{"formula": "Ba(ClO3)2", "space_group": "Fdd2", "property": "Pockels effect", "method": {"name": "r²SCAN perturbation theory for χ⁽²⁾, the Raman tensors, the Born charges and the vibrations at Γ, in a clamped cell at 0 K and at low optical frequency", "program": "The DFT code, with our own scripts for combining those by Veithen, Gonze and Ghosez's formula", "known_error": "In our tests on ten bulk crystals with gaps over 1.5 eV in r²SCAN, a main entry was typically 16% from the measured one and 0.6 to 1.3 times it, but three or four times off against films of AlN and GaN, and other entries were rougher."}, "notes": ["r is in Voigt's notation, with x, y and z along a, b and c. Symmetry gives the entries that aren't listed, and all change sign in the inverted crystal.", "Each largest value is over all polarisations of the light and directions of the field. The field's sense, which isn't given, is the one that makes r positive, and its parts' signs follow that.", "A field E changes the refractive index n by −n³rE/2.", "The remaining notes are on the crystal's structure and ground state.", "The gap in r²SCAN is typically 20 to 30% too narrow, by our tests."], "values": {"largest_r_pm_per_V": 2.44, "largest_n3r_pm_per_V": 9.15, "largest_n3r_over_the_permittivity_along_the_field_pm_per_V": 1.63, "of_the_largest_r": {"light_polarised": "along c", "field": "along c", "electrons_part_pm_per_V": 0.48, "ions_part_pm_per_V": 1.96, "clamped_permittivity_along_the_field": 5.63, "vibrations_that_give_most": [{"frequency_cm-1": 116, "part_pm_per_V": 1.6, "kinetic_energy": "69% on O, 18% on Ba and 13% on Cl"}, {"frequency_cm-1": 63, "part_pm_per_V": 1.21, "kinetic_energy": "58% on O, 30% on Cl and 13% on Ba"}, {"frequency_cm-1": 127, "part_pm_per_V": -0.77, "kinetic_energy": "83% on O and 15% on Cl"}]}, "r_pm_per_V": {"r33": -2.44, "r42": 1.55, "r51": 1.35, "r23": 0.92, "r13": -0.45}, "electrons_parts_pm_per_V": {"r33": -0.48, "r42": 0.04, "r51": -0.02, "r23": 0.04, "r13": -0.01}, "ions_parts_pm_per_V": {"r33": -1.96, "r42": 1.51, "r51": 1.36, "r23": 0.88, "r13": -0.43}, "refractive_indices_for_light_polarised": {"along a": 1.604, "along b": 1.61, "along c": 1.553}}, "structure": {"cell": {"a": 11.821, "b": 13.448, "c": 7.692}, "sites": [["Ba", "8a", 0, 0, 0], ["Cl", "16b", 0.0504, 0.2304, 0.6898], ["O", "16b", 0.0224, 0.3575, 0.2329], ["O", "16b", 0.0331, 0.1922, 0.1303], ["O", "16b", 0.1194, 0.2032, 0.5374]], "relaxed_in": "r²SCAN", "starting_structure": "a calculated one from the Materials Project"}, "ground_state": {"method": "r²SCAN", "program": "dft", "energy_above_hull_meV_per_atom": 131, "magnetic_order": "none"}, "notes_on_the_results": {"notes": ["The electrons' response keeps r²SCAN's own gap, which is about 5.9 eV on its k-mesh, though a mesh can miss the band edges. The cell is clamped, as above its acoustic resonances, so the part that a piezoelectric strain adds is left out.", "An assumed error of 0.06 eV/Å² in the force constants could change the largest r by about 0.39 pm/V.", "The product n³r is largest for about the same light and field as r.", "The ratio of n³r to the clamped permittivity along the field is largest for about the same light and field as r."]}, "run_times": {"this_property": ["r²SCAN DFPT Raman tensors and χ⁽²⁾ with their ground state (18 atoms, 3×3×3 k-mesh, further k-points of its own for the field's response): 1.9 min on 16 vCPUs (Intel Xeon).", "r²SCAN DFPT Γ-point phonons, permittivity and Born charges with their ground state (18 atoms, 32 k-points, further k-points of its own for the field's response): 54 s on 16 vCPUs (Intel Xeon).", "Together these used 44 vCPU-minutes."]}}